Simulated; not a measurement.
{"formula": "Ca3SeS2", "space_group": "P-3m1", "property": "Bader charges", "method": {"name": "r²SCAN, with Bader's analysis of the density", "program": "our DFT code", "known_error": "In our tests on over 100 crystals, our DFT code's and VASP's mean charges of an element differed by 0.01 e in the median, and by about 0.3 e at most, in perchlorates, where our DFT code's match a calculation with all the electrons."}, "notes": ["A Bader charge is not an oxidation state: in a salt it's usually smaller, and in an alloy it also counts how the atoms share the space.", "Our own script averages the atoms' charges, and gives any maximum of the density on a bond between two like atoms of a non-metal or metalloid to those atoms.", "The remaining notes are on the crystal's structure and ground state.", "The gap in r²SCAN is typically 20 to 30% too narrow, by our tests."], "values": {"mean_charges_e": {"Ca": 1.52, "Se": -1.49, "S": -1.53}, "mean_basin_volumes_Å3": {"Ca": 13.5, "Se": 36.8, "S": 33.6}}, "structure": {"cell": {"a": 4.083, "c": 10.008}, "sites": [["Ca", "1a", 0, 0, 0], ["Ca", "2d", "1/3", "2/3", 0.3255], ["Se", "1b", 0, 0, 0.5], ["S", "2d", "1/3", "2/3", 0.8372]], "relaxed_in": "r²SCAN", "starting_structure": "a calculated one from the Open Quantum Materials Database"}, "ground_state": {"method": "r²SCAN", "program": "our DFT code", "energy_above_hull_meV_per_atom": 7, "magnetic_order": "none"}, "run_times": {"this_property": ["Our DFT code, r²SCAN single point with Bader charges (6 atoms, 243 k-points): 6 s on 4 vCPUs (AMD EPYC)."]}}